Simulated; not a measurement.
{"formula": "Bi2Ti4O11", "space_group": "C2/m", "property": "a calculation that gave no result", "of": {"calculation": "a search for hops corrected by DFT", "settings": {"ion": "Bi", "by": "interstitial", "directions": 1}}, "method": {"name": "a search for hops corrected by DFT, for the crystal as relaxed in r²SCAN", "program": "UPET 0.3.1, and the DFT code"}, "structure": {"cell": {"a": 14.723, "b": 3.777, "c": 10.164, "beta": 132.79}, "sites": [["Bi", "4i", 0.3898, 0, 0.1404], ["Ti", "4i", 0.1191, 0, 0.5331], ["Ti", "4i", 0.1618, 0, 0.2183], ["O", "2a", 0, 0, 0], ["O", "4i", 0.0633, 0, 0.6683], ["O", "4i", 0.1255, 0, 0.3551], ["O", "4i", 0.2094, 0, 0.0501], ["O", "4i", 0.2994, 0, 0.7601], ["O", "4i", 0.3547, 0, 0.4291]], "relaxed_in": "r²SCAN", "starting_structure": "a calculated one from the Materials Project"}, "ground_state": {"method": "r²SCAN", "program": "dft", "energy_above_hull_meV_per_atom": 0, "magnetic_order": "none"}, "notes_on_the_results": {"notes": ["No barrier is given for interstitial Bi, since DFT didn't settle the interstitial in 10 steps from the learned potential's structure. The search ran in the learned potential PET-OMat, in a supercell of 51 atoms that repeats every 9.3 Å, with the crystal's lattice held. The interstitial is made by adding Bi³⁺, against a uniform background charge. A real interstitial may take a lower charge than that. As the potential relaxes it in this supercell, without DFT, the interstitial can rest in several forms. The lowest turned up only along one of the paths, and is at (0.01, 0.44, 0.91), with 5 O at 2.30 to 2.64 Å and 4 Ti at 2.75 to 3.13 Å (1 atom of O has moved 1.2 Å). Form A, which is 0.13 eV higher, is at (0.00, 0.50, 0.03), with 4 O at 2.30 to 2.38 Å and 4 Ti at 2.84 to 2.88 Å. Form B, which is 0.33 eV higher, is a pair of Bi atoms 2.87 Å apart that share one Bi site. Form C, which is 0.40 eV higher, is spread out, with 3 Bi atoms off their sites in place of 2, whose sites span 3.56 Å. Form D, which is 0.67 eV higher, is at (0.11, 0.50, 0.30), with 4 O at 2.26 to 2.54 Å and 5 Ti at 2.78 to 3.07 Å. In r²SCAN, form B is the lowest, and form A is as low, the form that turned up along a path is 0.01 eV higher, form D is 0.29 eV higher and form C is 0.90 eV higher. As DFT relaxed the form that turned up along a path, an atom moved 1.1 Å, so its energy may be another form's. Energies are counted from the interstitial's lowest form, and the potential's values, in the same supercell, are in brackets. Those, and the lengths of the hops, come from structures that the potential relaxed and DFT didn't. The interstitial's hops calculated in r²SCAN are one from form C to form C, of 1.26 Å, with its saddle at 1.61 eV (0.58); one from form A to form C, in which 3 atoms move together, by 1.67, 1.33 and 1.12 Å, at 2.12 eV (0.58). DFT's steps broke off before they had settled the form that is 0.90 eV higher, the saddle at 1.61 eV and the saddle at 2.12 eV, so each of those energies is only the last step's, and is no result. The potential's own energies, on structures that it relaxed and DFT didn't, give 0.58 eV in this supercell. Taken as they stand, DFT's give a path in the ab plane at 2.12 eV. That figure comes from a run that broke down, so it is no result. As the potential relaxes it, form A has equivalent places 0.7 Å apart, which the search counts as one. No saddle was sought for the step between them, so if the path needs that step, the barrier may be higher. DFT starts each form from the potential's structure, and can relax it into another, so two forms with one energy in DFT may have become the same. Within one search, any second potential only recalculates the energies, with no atom moved, and its figures aren't given here.", "The remaining notes are on the crystal's structure and ground state.", "Without spin–orbit coupling, a wide gap in r²SCAN of an oxide of Bi is typically within about 10% of the measured edge of absorption."]}, "run_times": {"this_calculation": ["The learned potential PET-MAD, relaxations and nudged elastic bands for an interstitial's hops (52 atoms, at least 5 paths, minima and saddles relaxed again with 307 atoms): 44 min on 16 vCPUs (AMD EPYC).", "The learned potential PET-OMat, relaxations and nudged elastic bands for an interstitial's hops (52 atoms, at least 6 paths, minima and saddles relaxed again with 307 atoms): 23 min on 16 vCPUs (AMD EPYC).", "The learned potential PET-OMat, finite-difference Hessian to precondition DFT's steps, 7 runs (52 atoms): 24 to 29 s each on 4 vCPUs, summing to 3.2 min.", "r²SCAN single point, 71 runs (52 atoms, 1 k-point, charged cell): 16 to 24 s each on 4 vCPUs (AMD EPYC), summing to 22 min.", "Together these used 20 vCPU-hours."]}}